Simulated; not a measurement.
{"step": "HI* → H* + I*", "covered_by": "cymene*, 1 in the cell, or 0.6 a nm²", "abbreviations": {"cymene": "p-cymene, C10H14"}, "face": "Ru(0001)", "about": "Part of a network of reactions for the thermal atomic layer deposition of Ru on itself. The slab was cut from the crystal at rev-vdW-DF2's lattice (a = 2.711, c = 4.276 Å), and is 6.4 Å thick, with its lowest 50% of atoms held. In rev-vdW-DF2's tests of this slab with Cl, CO and an adatom, a finer k-mesh than the energies' moved an energy of adsorption by up to 0.01 eV (0.5%), a wider cell (where the site was the same) by 0.01 eV (0.6%), and more held layers by 0.07 eV (3.3%), where the percentages are of those energies' mean size.", "method": "Plane-wave PAW DFT in our DFT code. rev-vdW-DF2 made the structures and vibrations, from starts that learned potentials proposed, and r²SCAN+rVV10, optB88-vdW and RPBE are single points on those structures. optB88-vdW is close kin to rev-vdW-DF2, so their agreement shows little. RPBE has no dispersion, so it binds large fragments too weakly, to the slab and to each other. A star marks what is adsorbed. Energies are electronic, with no zero-point energy unless they say so. PET-MAD ran with D3 dispersion. The slab is Ru100, with its lowest 50 atoms held, in a cell of 1.59 nm² by 25 Å, with a dipole correction. Its k-mesh is 2×2 shifted for structures and 3×3 shifted for energies, which are extrapolated from a Gaussian smearing of 0.2 eV. Each energy had a search for lower electronic states. rev-vdW-DF2's also tested for a magnet, and the other methods have spin only where it found one. In a bond or a structure the slab's atoms are marked (s) and the layer's (l), and z is from the slab's highest atom under the layer alone. Atoms count as bonded within 1.22 times the sum of their covalent radii plus 0.1 Å, and hollows of different stacking aren't told apart. Wavenumbers are with the slab held still, so by the reduced mass the stretch of a bond to one of its atoms is too low, by up to about half where that atom is much the lighter. The layer is held still too, so the stretch of a heavy atom's bond to one of its light atoms can be several times too low. The layer's copies are spectators, and whatever the equation names is added to them. Every structure has that same count, which stay whole on the slab but are arranged anew, and its energy is taken against the layer alone, as its own search arranged it, which needn't be the lowest way. What is added can squeeze the spectators into the rest of a small cell, which can cost more than on a wide face at this coverage. Only a metal atom that is added, bare or in a complex, may bond to spectators, and not if one of its ligands is their like. Any other bond to one counts as another species, and so as another step. Whether such a layer would form, or last at a process's temperature, isn't tested here. Each reactant and product is at its lowest found, in a cell of its own with the whole layer.", "the_layer_alone_in_rev-vdW-DF2": {"copies_by_their_bonds": {"C to 1 Ru (×5); H to 1 Ru": 1}}, "search": "The learned potential PET-MAD began 18 scans and 40 guesses with the bonds half made, tried tops in 112 further arrangements of the spectators, and refined the lowest. DFT tried 3 of its lowest paths, and a lower one may exist. Moves between sites, of the spectators too, are taken to be faster than the step.", "known_errors": ["Against 15 barriers of small molecules on Ru, Rh, Ir and NiAl, derived from measurements (three are those of functionals that match molecular beams, one of them RPBE), the mean absolute error was 0.41 eV (46% of the mean size) in rev-vdW-DF2, 0.50 (55%) in r²SCAN+rVV10, 0.35 (39%) in optB88-vdW and 0.16 (18%) in RPBE. On average rev-vdW-DF2 put the 7 from the gas 0.56 eV (77%) too low, the 5 splittings on the surface 0.29 eV (31%) too low and the 3 recombinations 0.28 eV (22%) too high. In rev-vdW-DF2, 29 differences between them of over 0.2 eV (0.87 on average) were 58% off, and 86% had the right sign. So rev-vdW-DF2 missed our pass mark (0.2 eV and 25%, with differences under 50% off and 85% right in sign). RPBE met it. Trends between faces are barely tested. No measured case had a halogen, a precursor or a large ligand, or was on Mo or a silicide.", "That check is of clean faces. Among spectators only two values were checked, water's binding among O on Ru and CO's barrier to burning among O on Rh (with 0.44 of a layer, against the measured 0.5), and the mean absolute error was 0.18 eV (20% of the mean size) in rev-vdW-DF2, 0.33 (37%) in r²SCAN+rVV10, 0.18 (21%) in optB88-vdW and 0.27 (30%) in RPBE. These are too few for a pass.", "A lower arrangement may exist. A fragment that is no step's reactant has seldom had such a start.", "Of 161 random states and tops on covered faces, a search twice as long from another seed found one lower by over 0.1 eV for 29 (18%), by 1.12 eV at most, and only a higher one for 25. It found one for 1 of the 2 that had none.", "In 14 random cases with no spin in the narrower cells, VASP's r²SCAN+rVV10 gave the saddles' heights over their two ends within 0.008 eV of this program's on average (1.0% of their mean size), and 0.04 eV at worst."], "outcome": "On the lowest proposed path DFT couldn't converge this step's saddle, so the barrier is only an estimate, which may be too high or too low. The top is no stationary point: DFT relaxed it with its reacting coordinates held where PET-MAD's path was highest, and with springs on any other bond within the adsorbate that was about to part. ", "reaction_energy_eV": {"covered": {"rev-vdW-DF2": -2.19, "r²SCAN+rVV10": -2.37, "optB88-vdW": -2.15, "RPBE": -2.15, "range": "0.22 eV, 10% of their mean size (0.22 eV without RPBE)", "signs": "agree"}}, "in_rev-vdW-DF2": {"apart": {"HI*": "I to 2 Ru", "H*": "H to 3 Ru", "I*": "I to 3 Ru"}, "at_the_top": {"bonds_to_the_slab_Å": {"I1–Ru(s)": [2.68]}, "own_bonds_Å": {"I1–H2": 1.67}, "bader_charge_e": 0.09, "bader_charges_e": {"I1": 0.16, "H2": -0.07}, "work_function_eV": {"the_layer_alone": 4.25, "with_it": 4.01}, "wavenumbers_cm-1": "56i 8 46 97 301 1853", "to_the_nearest_spectators_Å": ["I1–H(l) 3.36"], "structure_Å": "I1 0.00 0.00 2.61; H2 1.49 -0.71 2.86; Ru(s) 0.18 0.41 -0.03; H(l) -0.55 -3.31 2.84"}}, "notes": ["Some of the clean face's values are from a cell of another width.", "The clean face's top is no saddle."], "doubts": ["The barrier to getting through the layer from the gas has no estimate here, and may be what limits this step.", "Some of these results are doubtful; see the notes after them."], "notes_on_the_results": {"doubts": ["In rev-vdW-DF2 1 of 4 starts of HI* didn't stay as they were. The lowest of those became H* + I*, 2.23 eV below the given state, which may be short-lived."]}, "run_times": ["a search for a fragment's layers with the learned potential PET-MAD (244 atoms): 3,726 s on 16 vCPUs (AMD EPYC).", "anneals by molecular dynamics, and relaxations with a learned potential, and not DFT (124 atoms): 136 s on one shared H100.", "relaxations with a learned potential, and not DFT (124 atoms): 2 s on one shared H100.", "rev-vdW-DF2 relaxation of a slab in our DFT code, 5 runs (124 atoms): 252 to 509 s each on 16 vCPUs (AMD EPYC).", "a run of our DFT code that needed more memory, 2 runs (124 to 126 atoms): 524 to 637 s each on 16 vCPUs (AMD EPYC, Intel Xeon).", "rev-vdW-DF2 single point on a slab in our DFT code, with a search for lower electronic states, 2 runs (124 to 126 atoms): 344 to 448 s each on 32 vCPUs (AMD EPYC).", "a search for a fragment's poses with the learned potential PET-MAD (102 atoms): 327 s on 16 vCPUs (Intel Xeon).", "a search for a step's saddles with the learned potential PET-MAD, 2 runs (102 to 126 atoms): 1,459 to 2,317 s each on 16 vCPUs (AMD EPYC, Intel Xeon).", "a search for a fragment's poses among spectators with the learned potential PET-MAD (126 atoms): 613 s on 16 vCPUs (AMD EPYC).", "rev-vdW-DF2 search for a saddle and its ends in our DFT code, with the learned potential PET-MAD choosing the steps (126 atoms): 7,209 s on 16 vCPUs (AMD EPYC).", "r²SCAN+rVV10 single point on a slab in our DFT code, with a search for lower electronic states, 2 runs (124 to 126 atoms): 345 to 477 s each on 16 vCPUs (AMD EPYC).", "optB88-vdW single point on a slab in our DFT code, with a search for lower electronic states, 2 runs (124 to 126 atoms): 95 to 444 s each on 16 vCPUs (AMD EPYC, Intel Xeon).", "RPBE single point on a slab in our DFT code, with a search for lower electronic states, 2 runs (124 to 126 atoms): 77 to 114 s each on 16 vCPUs (AMD EPYC).", "rev-vdW-DF2 single point on a slab in our DFT code, with a search for lower electronic states (124 atoms): 85 s on 16 vCPUs (AMD EPYC).", "rev-vdW-DF2 force constants of an adsorbate by finite differences in our DFT code (126 atoms): 1,688 s on 16 vCPUs (Intel Xeon)."]}